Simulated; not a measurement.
{"formula": "Cs5Au2", "space_group": "C2/c", "property": "Bader charges", "method": {"name": "r²SCAN, with Bader's analysis of the density", "program": "our DFT code", "known_error": "In our tests on over 100 crystals, our DFT code's and VASP's mean charges of an element differed by 0.01 e in the median, and by about 0.3 e at most, in perchlorates, where our DFT code's match a calculation with all the electrons."}, "notes": ["Sites are numbered by element in the order of the structure's list, and are given only where an element's atoms differ by 0.05 e or more.", "A Bader charge is not an oxidation state: in a salt it's usually smaller, and in an alloy it also counts how the atoms share the space.", "Our own script averages the atoms' charges, and gives any maximum of the density on a bond between two like atoms of a non-metal or metalloid to those atoms.", "The values leave out spin–orbit coupling."], "caution": "Some of these results are doubtful; see the notes after them.", "values": {"mean_charges_e": null}, "structure": {"cell": {"a": 19.73, "b": 8.699, "c": 9.813, "beta": 96.64}, "sites": [["Cs", "4e", 0, 0.0639, 0.25], ["Cs", "8f", 0.0836, 0.3893, 0.917], ["Cs", "8f", 0.2185, 0.0745, 0.3318], ["Au", "8f", 0.1032, 0.2158, 0.5804]], "relaxed_in": "r²SCAN", "starting_structure": "a calculated one from the Alexandria database"}, "ground_state": {"method": "r²SCAN", "program": "our DFT code", "energy_above_hull_meV_per_atom": 29, "magnetic_order": "ferromagnetic"}, "notes_on_the_results": {"notes": ["A run for this analysis departs from the ground state's: a moment differs by 0.49 μB. So one of the two isn't converged, or they are in different states. For that reason its figures, which follow, don't count as the crystal's values.", "Bader charges, in e, as each element's mean: Cs +0.48 and Au −1.15.", "The density has maxima away from the nuclei, whose 0.10 electrons per formula unit belong to no atom.", "Where an element's atoms differ, their charges by site are: Cs1 +0.60, Cs2 +0.45 and Cs3 +0.46.", "The atoms' regions have mean volumes, in Å³, of: Cs 58.7 and Au 59.2.", "The remaining notes are on the crystal's structure and ground state.", "DFT often gives a metal weak moments that the real one lacks, so this one's may not be real."]}, "run_times": {"this_property": ["Our DFT code, r²SCAN single point with Bader charges (14 atoms, 120 k-points, spin-polarised): 4.1 min on 16 vCPUs (Intel Xeon)."]}}